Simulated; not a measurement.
{"formula": "CaMnP2O7", "space_group": "P-1", "property": "altermagnetism and spin splitting", "method": {"name": "r²SCAN+U (U = 1.7 eV on Mn)", "program": "dft", "known_error": "Its classing of a given order agreed with a second analysis for all 137 antiferromagnets in our tests, so it is as sure as the calculated order and structure."}, "notes": ["The remaining notes are on the crystal's structure and ground state.", "In our tests on oxides of divalent Mn or Ni, the gap in r²SCAN with a U was mostly too narrow, by up to 1.8 eV.", "r²SCAN+U can choose the wrong magnetic order, or give one to a crystal that really has none."], "structure": {"cell": {"a": 6.548, "b": 6.643, "c": 6.606, "alpha": 65.95, "beta": 83.13, "gamma": 87.22}, "sites": [["Ca", "2i", 0.1298, 0.3143, 0.2358], ["Mn", "2i", 0.3498, 0.7331, 0.3951], ["P", "2i", 0.1458, 0.2406, 0.7357], ["P", "2i", 0.3675, 0.8184, 0.8639], ["O", "2i", 0.02, 0.8086, 0.3823], ["O", "2i", 0.0672, 0.3574, 0.8821], ["O", "2i", 0.2364, 0.0162, 0.9017], ["O", "2i", 0.2539, 0.759, 0.7095], ["O", "2i", 0.3219, 0.3612, 0.5554], ["O", "2i", 0.3674, 0.644, 0.1005], ["O", "2i", 0.4192, 0.0859, 0.2425]], "relaxed_in": "r²SCAN+U (U = 1.7 eV on Mn)", "starting_structure": "a measured one from the Crystallography Open Database"}, "values": {"is_altermagnet": false, "largest_spin_moment_within_a_sphere_μB": 4.3}, "ground_state": {"method": "r²SCAN+U", "program": "dft", "energy_above_hull_meV_per_atom": 0, "magnetic_order": "antiferromagnetic"}, "notes_on_the_results": {"notes": ["In the calculated order, spins are parallel out to 4.87 Å, and opposed in all of the Mn–Mn pairs at 5.18 Å and in all at 5.37 Å. The real crystal's pattern can be another.", "It isn't an altermagnet, since a translation takes one spin's atoms to the other's, which makes the two spins' bands the same at every k-point. None of the orders that were searched is one."]}}